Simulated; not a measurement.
{"formula": "SrRuF6", "space_group": "R-3m", "property": "magnetic ordering temperature, exchange couplings and magnons", "method": {"name": "r²SCAN fit to collinear orders' energies, with a classical Monte Carlo", "program": "The DFT code and UppASD 6.0.2", "known_error": "On insulators in our tests, it came within a quarter of the measured ordering temperature for 8 of 17, and was mostly too high."}, "notes": ["These values belong to the calculated collinear order, which may well not be the real one, and another order would have others.", "The couplings are from the energies of collinear orders, with the relaxed crystal held. 16 runs were made, in cells of up to 32 atoms. The k-meshes have 40 to 96 points. The order's distortion, which is averaged out of the structure, is left out of these runs too. It lowers the calculated order, so the model can understate that order's stability and its ordering temperature.", "The Curie–Weiss temperature is much rougher than an ordering temperature, and can have the wrong sign where couplings compete.", "With the same couplings, quantum spins S would have mean-field and Curie–Weiss temperatures (S + 1)/S times as large as these classical ones.", "The remaining notes are on the crystal's structure and ground state.", "r²SCAN can choose the wrong magnetic order, or give one to a crystal that really has none."], "caution": "Some of these results are doubtful; see the notes after them.", "values": {"neel_temperature_K": null}, "structure": {"cell": {"a": 7.235, "c": 7.005}, "sites": [["Sr", "3a", 0, 0, 0], ["Ru", "3b", 0, 0, 0.5], ["F", "18h", 0.1209, 0.8791, 0.6683]], "relaxed_in": "r²SCAN", "starting_structure": "a calculated one from the Alexandria database"}, "ground_state": {"method": "r²SCAN", "program": "dft", "energy_above_hull_meV_per_atom": 0, "magnetic_order": "antiferromagnetic"}, "notes_on_the_results": {"notes": ["The fit is too poor for any of the figures below to be given as a value. Such a misfit comes from couplings of more than two spins, from orbitals that are filled differently in different orders, or from longer couplings than could be fitted.", "They are fitted to E = −Σ J e·e over pairs of unit vectors, so a positive J favours parallel spins. There are 5 couplings, out to 8.7 Å, which take in those of longer bonds. Of the couplings, 4 are too small to tell from none, and taken as none. The fit misses the energies by 0.38 meV per spin, where those energies span 1.3 meV per spin. The spins are Ru 2.0 μB, by the orders' net moments.", "The chief couplings in meV, each with the first atom's number of such neighbours and how their spins lie: Ru–Ru −0.16 (6 at 7.24 Å, 67% opposed).", "All of one atom's couplings add up to: Ru +0.31 meV. In such a sum each counts as positive where it favours this order. In the model, parallel spins lie 0.62 meV per spin above this order, with the structure held.", "Cooled in UppASD, the model ends in a spiral or canted state, 0.08 meV per spin below this order. That gain is 33.3% of the cooled state's energy. In that state the Ru–Ru pairs at 7.24 Å that are parallel in this order have a mean cosine of −0.50, and the Ru–Ru pairs at 7.24 Å that are opposed in this order have a mean cosine of −0.50. The gain is under twice what the fit misses its own energies by, so it doesn't show which state is really lower.", "In a classical Monte Carlo (UppASD) the cooled state orders at 0.56 K, against 1.8 K in mean field. That state isn't the collinear order that was calculated. In one direction its order has next to no stiffness, since its layers or chains are hardly coupled or since couplings cancel, and a lone layer or chain of such spins never quite orders. So the Monte Carlo's figure is only an estimate: the temperature at which the order spreads across the finite sample that was simulated, or across one of its layers. Whether and where the real crystal orders would depend on its anisotropy and on quantum fluctuations, which are left out. The Curie–Weiss temperature is −3.6 K for these classical spins.", "The remaining notes are on the crystal's structure and ground state.", "In its magnetic order, a distortion strains the crystal by up to 2.2% and shifts atoms by up to 0.03 Å, which is averaged out in the structure that is given.", "Without a U, the gap in r²SCAN of a compound with moments on an open d shell can be several times too narrow.", "The ground state leaves out spin–orbit coupling, which is strong on Ru, and can change or remove the moments, and with them the order and any gap."]}, "run_times": {"this_property": ["r²SCAN single point, 14 runs (spin-polarised): from 9 s (32 atoms, 49 k-points) to 41 s (32 atoms, 48 k-points) on 16 vCPUs (AMD EPYC), summing to 3.8 min.", "r²SCAN single point, 2 runs (16 atoms, 80 k-points, spin-polarised): 11 to 13 s each on 4 vCPUs (AMD EPYC).", "UppASD, classical Heisenberg Monte Carlo temperature scan with the model's ground state (2 spins and 6 couplings per cell, supercells of some thousands of spins): 31 s on 16 vCPUs (Intel Xeon).", "Together these used 70 vCPU-minutes."]}}